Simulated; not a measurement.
{"what": "Modifying a surface, as before an etch: O replaced by 2 F, on bare monoclinic WO₃(001)", "coverage": "3 exchanges in the cell, which is 2.8 per nm², or 3/2 for each (1×1) cell of the unreconstructed face", "series": "The coverage changes, through 1, 2, 3, 4 and 6 in the cell.", "method": "Plane-wave PAW DFT in our DFT code, with a smooth cutoff centred on 570 eV, a Γ-centred 2×2 mesh, a dipole correction, and Gaussian smearing of 0.02 eV, extrapolated to zero. Slabs and gases were relaxed in r²SCAN+rVV10. RPBE, rev-vdW-DF2 and HSE06 are single points on the r²SCAN+rVV10 structures and lattice, and of those only rev-vdW-DF2 has dispersion. The cell keeps the untreated lattice, so a modified layer can be strained. Energies have no zero-point, thermal or spin–orbit terms, and none is a barrier. Each slab's energy had a search for lower electronic states, spin-polarised ones included (a lighter one in HSE06). Each gas is the lowest of a few shapes, in each functional's own lowest spin, which needn't be the measured ground state.", "starting_surface": "W₃₂O₉₆, over 108.5 Å². The slab was cut from the bulk crystal, with 4 layers of octahedra, of which the lowest 2 are held. Half of the outer W keep their upright O. Its back is bare and relaxed. The crystal's relaxed lattice is up to 2.5% from the measured one (Acta Cryst. B 25, 1420), and the slab's W planes lie 3 to 4% further apart than in that relaxed crystal.", "search": "Basin hopping with short anneals, on the learned potentials PET-MAD-XS and PET-MAD-S (1.6), which have no spin, tried 6,089 structures, with the added atoms on the surface, in its bonds and beneath it. From the lowest, 200 more were tried on another learned potential. The lowest structures with other added elements were also tried here, first on a learned potential. The surface's own atoms could move, but none was added or lost beyond the exchange, which fixes only the net composition. A structure didn't count if a molecule had come off, if two like added atoms had bonded, if one lay among the held atoms, or if it stood over 6 Å above the starting top. DFT calculated 20 of them and relaxed 20, with PET-MAD-S choosing the optimiser's steps. The lowest in this cell needn't be the real surface's form, nor one that it can reach.", "known_errors": "This surface's values haven't been checked against measurements. On elemental metals, r²SCAN+rVV10 overbound 14 measured adatoms by a mean 12% of their bonds (0.41 eV), and RPBE erred by 5%. Against nine measured enthalpies of reactions among main-group gases, the bare electronic energies were off by a mean 2% (0.16 eV) in r²SCAN+rVV10, 8% in RPBE, 5% in rev-vdW-DF2 and 2% in HSE06. Against four of tungsten's fluorides, which also lack spin–orbit coupling, r²SCAN+rVV10 overbound by a mean 7% (0.9 eV). Removal energies haven't been checked against measurements, and aren't etch rates. They can jump by several eV between coverages, with how well the hole heals. Of about 1,600 whose remaining atoms another calculation also reached, a fifth were over 10% lower with the rest in its lowest known form. RPBE's removal energies can be far below the others'. In one test each on Si, TiN and HfO₂, relaxing the slabs in RPBE at its own volume raised them by 1, 5 and 19% (up to 0.65 eV), which closed under a fifth of that difference. A second search, twice as hard and from another seed, ended over 0.05 eV a cell above or below the first in 3 of 78 plain overlayers, and in 33 of 76 rebuilt layers. Those 33 differed by a median 3% of the mean reaction energy (0.04 eV), and four by over 10%. On the same structures and one k-point, VASP differed from our DFT code by a mean 0.7% in both 173 reaction energies (0.01 eV) and 100 removal energies (0.03 eV). Lower structures can still have been missed. A rebuilt layer's shift of levels depends on the structure that its search ended in, which all the methods share. In 76 such layers a second search moved it by a mean 22% (0.24 eV) in r²SCAN+rVV10, and by up to 2 eV, with a change of sign. It moved 78 plain overlayers' shifts by a mean 4%, and seven of those by 0.05 to 0.5 eV.", "lowest_structure_in_r²SCAN+rVV10": "Back bonds broken in the cell, besides those of the atoms that were exchanged: 0. Added atoms that lie beneath a neighbour: 1.", "reaction_energies_eV (negative is downhill)": [{"reaction": "O(surface) + 2 HF(g) → 2 F(surface) + H₂O(g)", "mean_from_the_starting_surface": {"r²SCAN+rVV10": -0.96, "RPBE": -0.17, "rev-vdW-DF2": -0.7, "HSE06": -0.51}, "methods_on_its_sign": "they agree", "mean_from_2_to_3_in_the_cell": {"r²SCAN+rVV10": -0.97, "RPBE": -0.31, "rev-vdW-DF2": -0.69, "HSE06": -0.6}}, {"reaction": "O(surface) + F₂(g) → 2 F(surface) + 1/2 O₂(g)", "mean_from_the_starting_surface": {"r²SCAN+rVV10": -4.1, "RPBE": -3.2, "rev-vdW-DF2": -3.7, "HSE06": -3.71}, "methods_on_its_sign": "they agree"}], "taking_off_an_atom": {"about": "The energy to take one atom of the surface into the gas, alone or with ligands from within 5 Å. PET-MAD-S ranked up to 12 unlike atoms that have enough within that reach, mostly with only their own and the nearest others, and DFT relaxed what the easiest of those left behind. That had no further search, so each value is an upper bound on its reaction's energy in this cell. A lone atom was taken from a modified site. Bonds and moves are net changes, since a like atom can drop into the hole. Only these products were tried.", "from_this_surface": [{"leaves_as": "WO₂F₂(g)", "its_unpaired_electrons_in_r²SCAN+rVV10": 0, "energy_eV": {"r²SCAN+rVV10": 3.97, "RPBE": 0.65, "rev-vdW-DF2": 3.22, "HSE06": 2.38}, "methods_on_the_sign": "they agree", "bonds_cut": {"W–O": 5, "W–F": 1}, "its_ligands": "It had 3 of its 4 ligands, and took 1 from other atoms.", "atoms_tried": 8, "largest_move_of_the_rest_Å": 1.74}]}, "the_modified_layer": {"about": "All in r²SCAN+rVV10, as means over each group. For the surface's own atoms, two numbers are the values before and after the modification. Bonds are judged by distance. A back bond joins two of the starting surface's atoms, other than H and terminal groups, and counts as broken once it's 25% longer or another atom has gone into it. ICOHP (more negative for a stronger covalent bond, and not a bond energy) and the bond order ICOBI come from our DFT code's own, still provisional projection, and compare only between bonds of the same elements. Bader's charges are left out where their basins are in doubt. Löwdin's depend on the projection, and show only trends.", "added_atoms": [{"atoms": "5 F, bonded to 1 W", "height_over_those_Å": 1.78, "Bader_charge_e": -0.6, "Löwdin_charge_e": -0.38, "F–W": {"length_Å": 1.856, "range_Å": [1.83, 1.89], "ICOHP_eV": -6.69, "ICOBI": 0.78}}, {"atoms": "1 F, bonded to 2 W, with at least one of those over 0.6 Å above it", "height_over_those_Å": 0.14, "Bader_charge_e": -0.73, "Löwdin_charge_e": -0.5, "F–W": {"length_Å": 2.129, "range_Å": [2.01, 2.25], "ICOHP_eV": -3.21, "ICOBI": 0.32}}], "lowest_and_highest_added_atom_over_the_starting_top_Å": [-4.07, -0.32], "mean_distance_to_the_nearest_like_added_atom_Å": {"F": 3.15}, "the_surface's_atoms": [{"atoms": "5 W, bonded to 1 F of the added atoms", "rise_Å": -0.17, "Bader_charge_e": [3.13, 3.22], "change_of_Löwdin_charge_e": 0.05, "back_bonds_an_atom": {"before": 5.2, "kept": 5.0, "lost_in_the_exchange": 0.2}, "kept_back_bonds": {"to": "O", "length_Å": [1.918, 1.906], "ICOHP_eV": [-6.81, -7.0], "ICOBI": [0.865, 0.895]}}, {"atoms": "1 W, bonded to 2 F of the added atoms", "rise_Å": 0.29, "Bader_charge_e": [3.13, 3.28], "change_of_Löwdin_charge_e": 0.09, "back_bonds_an_atom": {"before": 5.0, "kept": 4.0, "lost_in_the_exchange": 1.0}, "kept_back_bonds": {"to": "O", "length_Å": [1.883, 1.878], "ICOHP_eV": [-7.06, -7.32], "ICOBI": [0.892, 0.943]}}], "broken_back_bonds_in_the_cell": 0}, "levels_eV": {"about": "The edges are the highest filled and lowest empty levels on the mesh, from the vacuum over the top face. The whole slab's are often states of its untreated back, so the upper half's take only levels with a third or more of their weight above about the starting slab's middle, and can jump by 1 eV or more as a level crosses that share. They are a thin slab's, which may be surface states, and aren't the bulk's ionisation energy or electron affinity.", "edges": {"r²SCAN+rVV10": {"before": {"whole_slab": [-8.25, -6.91], "upper_half": [-8.25, -6.83]}, "after": {"whole_slab": [-9.18, -7.83], "upper_half": [-9.19, -7.13]}}, "HSE06": {"before": {"whole_slab": [-9.0, -6.79], "upper_half": [-9.0, -6.71]}, "after": {"whole_slab": [-10.01, -7.8], "upper_half": [-10.01, -7.07]}}}, "rise_of_the_vacuum_level_over_the_held_atoms'_potential": {"r²SCAN+rVV10": 0.91, "RPBE": 0.87, "rev-vdW-DF2": 0.86, "HSE06": 0.99}}, "other_structures": {"others_that_r²SCAN+rVV10_relaxed_to_within_0.01_to_0.2_eV_a_cell": 11, "some_with_other_sites_or_bonds (which needn't be the next lowest)": [{"r²SCAN+rVV10_energy_above_this_one_eV_a_cell": 0.07, "added_atoms": "6 F bonded to 1 W. Broken bonds of the surface's own: 0."}]}, "structure": {"about": "Relaxed in r²SCAN+rVV10, in Cartesian Å, and without its 68 deepest atoms.", "cell": [[10.416, 0.0, 0.0], [-0.042, 10.416, 0.0], [0.0, 0.0, 35.0]], "added": ["F 6.49 8.65 17.52", "F 9.94 6.22 17.50", "F 1.68 8.24 17.50", "F 4.69 0.80 17.28", "F 4.35 6.57 17.24", "F 9.04 6.12 13.77"], "others": ["O 1.24 3.57 17.71", "O 6.90 3.13 17.68", "O 8.03 5.04 16.04", "W 1.45 3.50 16.04", "W 7.06 3.47 16.04", "O 0.11 9.77 15.96", "O 2.74 10.26 15.93", "O 7.92 10.26 15.93", "O 3.16 2.50 15.92", "O 8.39 7.66 15.87", "O 2.69 5.03 15.86", "O 5.38 4.54 15.85", "W 1.84 8.75 15.75", "W 9.51 6.27 15.72", "W 6.66 8.72 15.70", "O 0.54 1.90 15.64", "O 8.48 2.35 15.60", "W 4.24 5.88 15.49", "W 4.29 1.17 15.47", "O 0.09 4.60 15.45", "W 9.48 0.70 15.37", "O 5.30 9.80 15.34", "O 3.18 7.67 15.33", "O 5.85 7.18 15.32", "O 5.84 2.08 15.29", "O 0.55 7.24 15.28", "O 6.97 3.93 13.80", "O 1.96 3.53 13.80", "O 1.60 9.17 13.80", "O 7.26 8.84 13.78", "O 3.91 0.96 13.72", "O 4.22 5.81 13.69", "O 9.47 0.45 13.65", "O 0.11 2.44 12.16", "O 5.34 7.67 12.16", "W 6.84 3.48 12.14", "W 1.52 3.61 12.14", "O 0.50 5.14 12.13", "O 5.29 2.51 12.11", "O 0.05 7.71 12.10", "O 7.95 2.03 12.10", "O 2.72 7.30 12.09", "W 1.58 8.70 12.08", "W 6.73 8.83 12.08", "O 5.72 10.34 12.08", "O 7.91 7.29 11.60", "O 3.11 9.86 11.59", "W 4.13 1.00 11.57", "O 5.77 5.08 11.57", "O 8.36 4.63 11.57", "W 4.25 6.08 11.57", "O 2.70 2.12 11.56", "W 9.34 6.17 11.55", "W 9.47 0.89 11.54", "O 0.54 10.30 11.53", "O 3.07 4.70 11.52", "O 8.28 9.88 11.45"]}, "run_times": ["r²SCAN+rVV10 relaxation of the starting surface in our DFT code, with other functionals' single points (128 atoms): 674 s on 16 vCPUs (AMD EPYC).", "r²SCAN+rVV10 relaxations of a gas in our DFT code, with other functionals' single points, 5 runs (2 to 5 atoms): 143 to 1,851 s each on 8 vCPUs (AMD EPYC, Intel Xeon).", "relaxations with the treatment undone, on the learned potential PET-MAD-S (1.6): 122 s on 16 vCPUs (Intel Xeon 6975P-C).", "HSE06 single points in our DFT code, from r²SCAN+rVV10's states, 2 runs (128 to 131 atoms): 51 to 86 s each on one H100.", "basin hopping on the learned potentials PET-MAD-XS and PET-MAD-S (1.6), 2 runs (131 atoms): 1,592 to 2,129 s each on 16 vCPUs (AMD EPYC, Intel Xeon).", "random changes to structures, with no calculation: 10 s on 4 vCPUs (Intel Xeon).", "relaxations with a learned potential, and not DFT, 3 runs (131 atoms): 2 to 30 s each on one shared H100.", "r²SCAN+rVV10 relaxations of a coverage's candidates in our DFT code, with other functionals' single points (131 atoms): 3,958 s on 16 vCPUs (AMD EPYC).", "r²SCAN+rVV10 relaxations of the surfaces that products leave behind, in our DFT code, with other functionals' single points (126 atoms): 850 s on 16 vCPUs (AMD EPYC)."]}